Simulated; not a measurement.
{"formula": "Ta3W", "space_group": "Cmmm", "property": "electric field gradients and quadrupole couplings", "method": {"name": "r²SCAN", "program": "dft", "known_error": "In our tests on 74 crystals, 83 quadrupole couplings of various elements lay typically 10% from the measured ones, and within 25% four times in five, though small ones can be far off."}, "notes": ["The gradients are for atoms at rest. Vzz is the tensor's principal value of largest size. A coupling is the size of eQVzz/h, for the isotope's tabulated quadrupole moment Q (Stone, IAEA, INDC(NDS)-0833, 2021). A site's number counts its element's sites in the structure's order.", "Spin–orbit coupling is left out, which can move the gradients at and beside Ta and W. In our tests it moved some heavy elements' by next to nothing, and Bi's in Bi₂Se₃ by over half.", "We haven't compared a gradient at W with measurement, so the known error doesn't cover it."], "caution": "Some of these results are doubtful; see the notes after them.", "values": {"sites": {"Ta1": {"Vzz_1e21_V_per_m2": 1.98, "asymmetry": 0.32, "Vzz_axis": "along b", "isotope": "181Ta", "quadrupole_coupling_size_MHz": 152, "highest_NQR_line_MHz": 32.2}, "Ta2": {"Vzz_1e21_V_per_m2": 3.95, "asymmetry": 0.34, "Vzz_axis": "along b", "isotope": "181Ta", "quadrupole_coupling_size_MHz": 302, "highest_NQR_line_MHz": 64.0}, "W": {"Vzz_1e21_V_per_m2": -7.1, "asymmetry": 0.42}}}, "structure": {"cell": {"a": 3.248, "b": 4.663, "c": 9.199}, "sites": [["Ta", "2a", 0, 0, 0], ["Ta", "4l", 0, 0.5, 0.2578], ["W", "2d", 0, 0, 0.5]], "relaxed_in": "r²SCAN", "starting_structure": "a calculated one from the Alexandria database"}, "ground_state": {"method": "r²SCAN", "program": "dft", "energy_above_hull_meV_per_atom": 39, "magnetic_order": "none"}, "notes_on_the_results": {"notes": ["At Ta1, a coarser mesh of k-points changes the gradient by 8%.", "By Löwdin's projections, Ta1's d orbitals hold 4.14 electrons, and dxy + dx²−y² − (dxz + dyz)/2 − dz² is −0.02, with z along the axis of Vzz; Ta2's d orbitals hold 4.13 electrons, and dxy + dx²−y² − (dxz + dyz)/2 − dz² is 0.00, with z along the axis of Vzz. These counts move charge from anions to cations, so they compare only between sites with like neighbours, and to about 0.03 electron. A positive imbalance makes Vzz more positive, but uneven p orbitals, which aren't counted, often outweigh it.", "At W, a coarser mesh of k-points may change the gradient by up to a quarter, or by 0.04 × 10²¹ V/m² where it is small.", "The remaining notes are on the crystal's structure and ground state.", "The crystal lies 39 meV per atom above another structure of this formula, one from Alexandria in space group Immm."]}, "run_times": {"this_property": ["r²SCAN single point with electric field gradients, 2 runs (4 atoms): 9 s (6,300 k-points) and 19 s (13,872 k-points) on 16 vCPUs (AMD EPYC).", "r²SCAN single point (4 atoms, 3,000 k-points): 24 s on 4 vCPUs (AMD EPYC).", "Together these used 9.1 vCPU-minutes."]}}